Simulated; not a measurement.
{"formula": "SrLaGe2", "space_group": "Pmc2_1", "property": "plasma frequency and Fermi velocity", "method": {"name": "r²SCAN", "program": "The DFT code and BoltzTraP2 26.3.1", "known_error": "In our tests on 28 metals, its plasma frequencies missed the measured ones by 13% in the median and were mostly too high, most of all in the magnets Fe and FeSn, at 1.7 and 2.6 times the measured."}, "notes": ["BoltzTraP2 interpolated the bands from 420 irreducible k-points. The sums over the Fermi surface are at 300 K, without spin–orbit coupling. The plasma frequency is Drude's, unscreened. All electrons are taken to have one mean free path λ, which isn't calculated. Correlations that make electrons heavier are left out.", "These are the figures of the magnetic order that is given, and can change much with that order.", "The remaining notes are on the crystal's structure and ground state.", "r²SCAN can give a metal moments that are too large, or that the real one lacks, and can choose the wrong order."], "caution": "The crystal's structure or ground state is in some doubt; see the notes after the results.", "structure": {"cell": {"a": 4.145, "b": 6.155, "c": 8.672}, "sites": [["Sr", "2a", 0, 0.1321, 0], ["La", "2b", 0.5, 0.3602, 0.3632], ["Ge", "2a", 0, 0.3875, 0.6451], ["Ge", "2b", 0.5, 0.1396, 0.7133]], "relaxed_in": "r²SCAN", "starting_structure": "a calculated one from the Alexandria database"}, "values": {"plasma_frequency_eV": 2.46, "rms_fermi_velocity_1e5_m_per_s": 3.54, "resistivity_times_mean_free_path_1e-16_ohm_m2": 31.8, "lowest_plasma_frequency_eV": 1.71, "highest_plasma_frequency_eV": 3.5, "resistivity_times_mean_free_path_along_best_axis_1e-16_ohm_m2": 17.5, "resistivity_times_mean_free_path_along_worst_axis_1e-16_ohm_m2": 55.6, "spin_polarisation_of_current_percent": 49}, "ground_state": {"method": "r²SCAN", "program": "dft", "energy_above_hull_meV_per_atom": 60, "magnetic_order": "ferromagnetic", "kind_of_order_is_decided_in_this_method": false}, "notes_on_the_results": {"notes": ["The plasma frequency is 3.50 eV along a, 1.72 along b and 1.71 along c, with a root mean square of 2.46.", "The resistivity times λ is 17.5 × 10⁻¹⁶ Ω m² along a, 52.5 along c and 55.6 along b, with a harmonic mean of 31.8.", "The mean plasma frequency is 2.12 eV for the majority spin and 1.24 eV for the minority spin, which add in squares. In these sums the two spins have 0.29 and 0.22 states per eV and atom, with root-mean-square velocities of 4.03 and 2.74 × 10⁵ m/s. With one relaxation time, the current's spin polarisation is 49%, in favour of the majority spin.", "The remaining notes are on the crystal's structure and ground state.", "The magnetic order is undecided, since the lowest states are too close to rank with confidence."]}, "run_times": {"this_property": ["r²SCAN single point with band energies, 5 runs (8 atoms, 384 k-points, spin-polarised): from 32 s (bands at 69 k-points) to 56 s (bands at 420 k-points) on 16 vCPUs (AMD EPYC), summing to 3.9 min.", "BoltzTraP2, band interpolation and Boltzmann transport, 3 runs (8 atoms, 10 bands): from 3 s (69 irreducible k-points) to 5 s (420 irreducible k-points) on 4 vCPUs (Intel Xeon), summing to 11 s.", "Together these used 63 vCPU-minutes."]}}